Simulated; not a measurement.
{"defect": "Al in place of Ga", "place": "3.5 Å into the GaN from interface 1, the Ga face, (0001), of GaN under Al₂O₃", "stack": "Al₂O₃ on GaN(0001)", "series": ["Al on the Ga site of GaN in a stack of Al₂O₃ on GaN(0001), by its depth at interface 1, the Ga face, (0001), of GaN under Al₂O₃"], "model": "The clean cell has 285 atoms and is 11.5 × 11.5 Å in the plane. It repeats 13 Å of GaN and 11 Å of amorphous Al₂O₃, with no vacuum. The cell is a periodic stack of 13 Å of GaN(0001), at its own r²SCAN lattice in the plane, and 11 Å of amorphous Al₂O₃, of about 3.2 g/cm³. The channel's two faces have 14 Ga–O, 12 N–Al, 3 N–H and 1 Ga–H bonds. The film has just enough oxygen to close every shell. The learned potentials NEP89 and PET-MAD melted the film and cooled it over about 110 ps, with restraints that kept the faces' chosen bonds, the layers and a small dipole, and hindered its crystallising. It was chosen from several such quenches for a clean gap and a weak field in the channel, in r²SCAN. r²SCAN made and undid 24 defects in it, to let it settle, and relaxed its atoms and its period. A real interface has many local structures, and this is only one model. The disorder of so small a cell leaves a built-in field of about 0.9 V/nm in the film, in HSE06, which shifts its levels with depth. The Al₂O₃ has partly ordered, following the crystal, with its O in five planes, so it is no true glass, though its band edges are taken as the glass's.", "method": "Plane-wave PAW DFT in our DFT code, with waves that fade out about a cutoff of 510 eV and end at 561, the one k-point (¼, ¼, ¼) and 0.01 eV of Gaussian smearing. The meta-GGA r²SCAN and the screened hybrid HSE06 each relaxed all the atoms, at a fixed lattice. The learned potential PET-MAD, which knows no charge, relaxed 52 starts near this site and proposed 12 forms. Rough neutral single points, and then the relaxed states' orbitals, suggested which charges could be stable with the Fermi level between about -0.3 and 3.5 eV on HSE06's scale below. No charge past ±4 was tried, nor past ±2 in a cell that differs from the clean one only by an O atom or an added H. r²SCAN relaxed the likeliest forms, and some that were built by rule, with the charge +2, +1, 0 or −1. In each charge that it held, it also relaxed any new form among the lowest two that another learned potential found from those forms and 32 or more distortions. That search had two rounds, whose starts and forms are counted together, repeats included. The second had more and other distortions, and handed up to twice as many forms to r²SCAN. HSE06 relaxed the lowest of them and further starts, with the charge 0 or −1. Each charge's lowest state was then solved again, in every functional, with a free spin and a search for lower electronic states. A charge counts only if it stays at the defect. Its periodic images are removed by this study's own solution of Komsa and Pasquarello's model, with a Gaussian charge and a fitted dipole between layers of calculated permittivity, lined up at the far atoms. As a check, HSE06 relaxed each state again in a cell of twice the area, without that search. A layer's band edges are calculated apart, in the same functional on a k-mesh, and lined up by the potential at its inner atoms. They are the bulk material's, and lack a thin layer's confinement, though a monolayer's are those of the lone sheet. A crystal's have r²SCAN's shift from spin–orbit coupling, which nothing else has, and a glass's lie in the tails of its bands. No energy has vibrations or temperature.", "known_errors": "Against 10 measured levels of dangling bonds at Si and SiC under SiO₂, HSE06 was 0.58 eV off on average (28% of the gap). That failed our check, as it did no better between like cases than predicting no change. On Si its +1/0 levels were on average 0.31 eV too low (28%), and its 0/−1 levels 0.13 eV too high (12%). On SiC those of a C adatom over a second-layer C, which may not be the measured centre, were 2.01 eV too high (62%). On the hollow site, which was tried afterwards, its +1/0 level was 0.43 eV too low (13%), and its 0/−1 level 0.92 eV too high (28%). Against 46 measured levels of main-group defects in bulk crystals, placed in the middle of such stacks' channels, HSE06 gave a value for 43, and was 0.13 eV off on average (7% of the gap). That missed our marks, but beat predicting no change between like cases. Against 24 measured levels of transition metals placed likewise, HSE06 was 0.18 eV off on average (13% of the gap). That passed our check. Against 9 measured levels in insulators, which are less surely assigned, HSE06 gave a value for 7, and was 0.54 eV off on average (8% of the insulator's calculated gap), mostly too low. That missed our marks, but beat predicting no change between like cases. Against 36 measured valence offsets at insulators, HSE06 was 0.73 eV off on average (36% of their size), mostly too low. That missed our marks, but beat predicting no change between like cases. HSE06's isotropic hyperfine couplings were a median of 22% from 9 measured ones. That missed our marks, but beat predicting no change between like cases. This stack's HSE06 barrier for holes from GaN into amorphous Al₂O₃, at its (0001) face, is 0.65 eV (60%) under the median of 5 laboratories' measurements, which span 1.4 eV. This stack's HSE06 barrier for holes from GaN into amorphous Al₂O₃, at its (000-1) face, is 0.56 eV (28%) under one laboratory's measurement. This stack's HSE06 barrier for electrons from GaN into amorphous Al₂O₃, at its (0001) face, is 0.40 eV (18%) under one laboratory's measurement. A 4×4 k-mesh moved r²SCAN's formation energies of seven defects by up to 0.03 eV (about 1%) in a stack on Si that is 12 Å wide, and a Si vacancy's by 0.18 eV (about 5%) in one of 11 Å. The search for forms had one round unless the method says two, and it can miss a lower one, above all in a glass. After one round, a harder search put some charge over 0.1 eV lower in r²SCAN in 18 of 70 random defects, by 0.55 eV on average (19% of those formation energies) and up to 1.3. After two, a third round did so in 8 of 50 others, by 0.47 eV on average (23% of those formation energies) and up to 1.0. A state with fewer than two unpaired electrons had our DFT code's light search for lower electronic states, and its standard one lowered none of 180 such states. In 139 defects, VASP's r²SCAN levels on the same structures differed by 0.02 eV on average (0.8% of the first layer's HSE06 gap).", "notes": ["None of the other charges that were tried gave HSE06 a deep level in that range. This cell can't show a shallow level."], "conventions": "Edges, levels and orbitals count from each functional's own valence edge of GaN, where that layer comes nearest to the defect. A formation energy has the Fermi level there, and exchanges atoms with fcc Al and α-Ga. A solid element has its r²SCAN structure, a dense k-mesh, and no spin unless it's Cr, Mn, Fe, Co or Ni. A hybrid's energy for a metal is a doubtful zero, as the program often warned there of an unstable state, and its search lowered Co and Ni by 0.1 to 0.3 eV an atom. Atoms keep their numbers in the clean stack. The near atoms' places count from the defect's centre, with z across the layers. Each is at its periodic image nearest that, so a bond may cross the cell's edge. An IAO charge is an atom's charge in our DFT code's intrinsic atomic orbitals.", "the_site_in_the_clean_stack_in_HSE06": {"atoms": [{"atom": "Ga110", "bonds_angstrom": ["N 1.945", "N 1.951", "N 1.953", "N 1.966"], "bond_angles_degrees": [107.0, 108.5, 109.4, 109.6, 110.9, 111.4], "iao_charge": 0.86}]}, "band_edges_eV": {"HSE06": {"GaN": {"valence": 0.0, "conduction": 3.21}, "amorphous Al₂O₃": {"valence": -0.39, "conduction": 5.04}}, "HISS": {"GaN": {"valence": 0.0, "conduction": 4.06}, "amorphous Al₂O₃": {"valence": -0.64, "conduction": 5.87}}, "TASK": {"GaN": {"valence": 0.0, "conduction": 3.11}, "amorphous Al₂O₃": {"valence": -0.24, "conduction": 5.88}}, "r²SCAN": {"GaN": {"valence": 0.0, "conduction": 2.36}, "amorphous Al₂O₃": {"valence": -0.13, "conduction": 4.24}}, "G₀W₀ from HSE06, in the bulk crystal, on HSE06's scale, with no like correction to the defect's levels": {"known_error": "G₀W₀'s edges aren't shown to be better than the hybrids'. It has no vertex terms or vibrations, its gap of Si is 1.41 eV, or 26% over the 1.12 measured at room temperature, and a start from r²SCAN made seven crystals' gaps 6 to 15% narrower.", "GaN": {"valence": -0.8, "conduction": 3.11}}}, "lowest held charges as the Fermi level rises through the gap of GaN": {"HSE06": ["0"], "HISS": ["0"], "TASK": ["0"], "r²SCAN": ["0"]}, "charge_states": [{"charge": "0", "formation_energy_eV": {"HSE06": -1.83, "HISS": -1.92, "r²SCAN": -1.89}, "in_HSE06": {"net_spin_moment_mu_B": 0, "atoms": [{"atom": "Al286", "bonds_angstrom": {"N94": 1.894, "N98": 1.901, "N91": 1.902, "N125": 1.919}, "bond_angles_degrees": [107.3, 108.1, 109.7, 109.9, 110.5, 111.2], "iao_charge": 1.08}], "new_bonds_angstrom": {"N91–Al286": 1.9, "N94–Al286": 1.89, "N98–Al286": 1.9, "N125–Al286": 1.92}, "largest_move_of_a_host_atom_angstrom": {"within 5 Å": 0.06, "beyond": 0.02}, "included_correction_for_periodic_images_eV": 0.0, "near_atoms_angstrom": {"Al286": [0.0, 0.0, 0.0], "N94": [-0.43, -1.73, -0.65], "N98": [1.7, 0.53, -0.66], "N91": [-1.28, 1.26, -0.64], "N125": [0.01, -0.06, 1.92], "Ga109": [0.88, -3.02, -0.03], "Ga114": [3.06, -0.72, -0.06], "Ga120": [-3.07, 0.79, -0.03], "Ga143": [1.74, 0.53, 2.59], "Ga106": [-0.88, 3.05, 0.03], "Ga119": [-2.2, -2.29, -0.02], "Ga79": [-0.44, -1.76, -2.6], "Ga107": [2.18, 2.31, -0.02], "Ga76": [-1.32, 1.3, -2.6], "Ga83": [1.75, 0.54, -2.62], "Ga136": [-1.29, 1.18, 2.68], "Ga139": [-0.45, -1.84, 2.64]}}, "change of HSE06's formation energy in a cell of twice the area, eV": 0.0}], "to_add_to_HSE06's_formation_energies_eV": {"with Ga from GaN that is in equilibrium with the element N": -1.12}, "charges_tried_and_not_held": {"HSE06": {"−1": "an electron lay in the stack's own empty states, wholly or in part"}, "r²SCAN": {"+2": "a hole lay in the stack's own filled states, wholly or in part", "+1": "a hole lay in the stack's own filled states, wholly or in part", "−1": "an electron lay in the stack's own empty states, wholly or in part"}}, "agreement_of_the_functionals": {"formation_energies_of_one_sign": "1 of 1"}, "run_times": ["r²SCAN relaxation in our DFT code, 11 runs (285 atoms): 92 to 596 s each on 16 vCPUs (AMD EPYC, Intel Xeon).", "search of the defect's forms with the learned potential PET-MAD, 2 runs (285 atoms): 223 to 285 s each on 16 vCPUs (AMD EPYC).", "r²SCAN single point with a search for lower states in our DFT code, 2 runs (285 atoms): 141 to 458 s each on 16 vCPUs (AMD EPYC, Intel Xeon).", "r²SCAN rough single points on the proposed forms in our DFT code, 2 runs (285 atoms): 87 to 154 s each on 16 vCPUs (Intel Xeon).", "relaxations with a learned potential, and not DFT, 2 runs (285 atoms): 7 to 12 s each on one shared H100.", "HSE06 relaxation in our DFT code, 2 runs (285 atoms): 318 to 342 s each on 16 vCPUs (AMD EPYC).", "HSE06 single point with a search for lower states in our DFT code, 2 runs (285 atoms): 611 to 3,044 s each on 32 vCPUs (AMD EPYC, Intel Xeon).", "HSE06 relaxation in our DFT code (285 atoms): 1,302 s on 32 vCPUs (Intel Xeon).", "HISS single point with a search for lower states in our DFT code, 2 runs (285 atoms): 607 to 1,035 s each on 32 vCPUs (AMD EPYC).", "TASK single point with a search for lower states in our DFT code, 2 runs (285 atoms): 132 to 386 s each on 16 vCPUs (AMD EPYC, Intel Xeon).", "HSE06 relaxation in our DFT code (570 atoms): 684 s on 60 vCPUs (Intel Xeon).", "HSE06 relaxation in our DFT code (570 atoms): 35 s on one H100."]}